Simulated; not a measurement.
{"series": "recombinative desorption, as the site changes (reaction: I* + H* → HI(g); crystal: Ge; face: (001)-2×1; cover of the other sites: H)", "what_changes": "the site", "about": "These values are gathered from the members' own records, and the series may have further members that aren't given here. A pair of members is compared in the methods that have both. The methods disagree on it if two put it in opposite orders, each by more than any stated margin, and it's otherwise too close to tell if one is within that margin. Signs are counted likewise. A percentage is null where the mean size is within the margin. Agreement between methods doesn't show that they're right.", "quantities": [{"quantity": "the largest rise on the whole way from the reactants to the products, any desorption included, in eV", "methods_and_checks": [{"for": ["at facing atoms of two dimer rows (Ge–I and Ge–H)"], "about": "Plane-wave PAW DFT on slabs in the DFT code, with no zero-point terms. A learned potential proposed the structures, r²SCAN+rVV10 converged them, and any other method is a single point on those. This sort of step missed our check against measurements. Against 6 measured barriers to the desorption of H₂ from Si, Ge and diamond, and of HCl and HBr from Ge, with zero-point terms added and the lowest of our mechanisms for each, r²SCAN+rVV10 was off by 0.33 eV on average (15% of their mean size), and too high in 4. On the same structures the error was 0.34 eV (15%) in HSE06-D3(BJ), 0.43 eV (19%) in rev-vdW-DF2, 0.49 eV (21%) in RPBE. Of 8 differences over 0.3 eV between those cases, r²SCAN+rVV10 had the right sign in 8, and was off by 0.63 eV (39%) on average. Most of the references rest on desorption peaks with an assumed prefactor, and are uncertain by about 15%. The largest misses, on diamond, are each for one mechanism. RPBE has no dispersion term, so can put a state that dispersion binds, as it does a large adsorbed molecule, far too high. The methods' agreement is therefore also counted without it."}, {"for": ["at neighbouring atoms of two dimers in one row (Ge–I and Ge–H)", "at the two atoms of one dimer (Ge–I and Ge–H)"], "about": "Plane-wave PAW DFT on slabs in the DFT code, with no zero-point terms. A learned potential proposed the structures, r²SCAN+rVV10 converged them, and any other method is a single point on those. This sort of step missed our check against measurements. Against 6 measured barriers to the desorption of H₂ from Si, Ge and diamond, and of HCl and HBr from Ge, with zero-point terms added and the lowest of our mechanisms for each, r²SCAN+rVV10 was off by 0.33 eV on average (15% of their mean size), and too high in 4. On the same structures the error was 0.34 eV (15%) in HSE06-D3(BJ), 0.43 eV (19%) in rev-vdW-DF2, 0.49 eV (21%) in RPBE. Of 8 differences over 0.3 eV between those cases, r²SCAN+rVV10 had the right sign in 8, and was off by 0.63 eV (39%) on average. Most of the references rest on desorption peaks with an assumed prefactor, and are uncertain by about 15%. The largest misses, on diamond, are each for one mechanism. RPBE has no dispersion term, so can put a state that dispersion binds, as it does a large adsorbed molecule, far too high. The methods' agreement is therefore also counted without it. A value “on a cluster” is a hybrid's on the slab, corrected to the named method on a cluster that is cut from it, and so isn't independent of that hybrid's."}], "members": [{"member": "at facing atoms of two dimer rows (Ge–I and Ge–H)", "note": "No saddle was found.", "r²SCAN+rVV10": 2.71, "HSE06-D3(BJ)": 2.85, "rev-vdW-DF2": 2.5, "RPBE": 2.13}, {"member": "at neighbouring atoms of two dimers in one row (Ge–I and Ge–H)", "note": "No saddle was found.", "r²SCAN+rVV10": 2.68, "HSE06-D3(BJ)": 2.78, "rev-vdW-DF2": 2.22, "RPBE": 1.89, "ωB97M-V on a cluster": 2.81}, {"member": "at the two atoms of one dimer (Ge–I and Ge–H)", "note": "No saddle was found.", "r²SCAN+rVV10": 2.43, "HSE06-D3(BJ)": 2.51, "rev-vdW-DF2": 2.02, "RPBE": 1.67, "ωB97M-V on a cluster": 2.51}], "agreement": {"margin": 0.03, "all methods but RPBE and ωB97M-V on a cluster": {"on_each_member's_sign": {"agree": 3, "disagree": 0}, "on_each_pair's_order": {"agree": 2, "disagree": 0, "too_close_to_tell": 1}}, "all methods": {"on_each_member's_sign": {"agree": 3, "disagree": 0}, "on_each_pair's_order": {"agree": 2, "disagree": 0, "too_close_to_tell": 1}}, "HSE06-D3(BJ) against r²SCAN+rVV10": {"on_each_member's_sign": {"agree": 3, "disagree": 0}, "on_each_pair's_order": {"agree": 2, "disagree": 0, "too_close_to_tell": 1}, "mean_difference": 0.107, "mean_absolute_difference_as_percent_of_the_mean_size": 4.1, "mean_absolute_difference_in_changes_between_members_as_percent_of_their_mean_size": 21.4}, "rev-vdW-DF2 against r²SCAN+rVV10": {"on_each_member's_sign": {"agree": 3, "disagree": 0}, "on_each_pair's_order": {"agree": 2, "disagree": 0, "too_close_to_tell": 1}, "mean_difference": -0.36, "mean_absolute_difference_as_percent_of_the_mean_size": 13.8, "mean_absolute_difference_in_changes_between_members_as_percent_of_their_mean_size": 89.3}, "RPBE against r²SCAN+rVV10": {"on_each_member's_sign": {"agree": 3, "disagree": 0}, "on_each_pair's_order": {"agree": 2, "disagree": 0, "too_close_to_tell": 1}, "mean_difference": -0.71, "mean_absolute_difference_as_percent_of_the_mean_size": 27.2, "mean_absolute_difference_in_changes_between_members_as_percent_of_their_mean_size": 75.0}, "ωB97M-V on a cluster against r²SCAN+rVV10": {"on_each_member's_sign": {"agree": 2, "disagree": 0}, "on_each_pair's_order": {"agree": 1, "disagree": 0}, "mean_difference": 0.105, "mean_absolute_difference_as_percent_of_the_mean_size": 4.1, "mean_absolute_difference_in_changes_between_members_as_percent_of_their_mean_size": 20.0}}}, {"quantity": "the reaction energy, in eV", "methods_and_checks": [{"for": ["at facing atoms of two dimer rows (Ge–I and Ge–H)"], "about": "Plane-wave PAW DFT on slabs in the DFT code, with no zero-point terms. A learned potential proposed the structures, r²SCAN+rVV10 converged them, and any other method is a single point on those. This sort of step missed our check against measurements. Against 6 measured barriers to the desorption of H₂ from Si, Ge and diamond, and of HCl and HBr from Ge, with zero-point terms added and the lowest of our mechanisms for each, r²SCAN+rVV10 was off by 0.33 eV on average (15% of their mean size), and too high in 4. On the same structures the error was 0.34 eV (15%) in HSE06-D3(BJ), 0.43 eV (19%) in rev-vdW-DF2, 0.49 eV (21%) in RPBE. Of 8 differences over 0.3 eV between those cases, r²SCAN+rVV10 had the right sign in 8, and was off by 0.63 eV (39%) on average. Most of the references rest on desorption peaks with an assumed prefactor, and are uncertain by about 15%. The largest misses, on diamond, are each for one mechanism. RPBE has no dispersion term, so can put a state that dispersion binds, as it does a large adsorbed molecule, far too high. The methods' agreement is therefore also counted without it."}, {"for": ["at neighbouring atoms of two dimers in one row (Ge–I and Ge–H)", "at the two atoms of one dimer (Ge–I and Ge–H)"], "about": "Plane-wave PAW DFT on slabs in the DFT code, with no zero-point terms. A learned potential proposed the structures, r²SCAN+rVV10 converged them, and any other method is a single point on those. This sort of step missed our check against measurements. Against 6 measured barriers to the desorption of H₂ from Si, Ge and diamond, and of HCl and HBr from Ge, with zero-point terms added and the lowest of our mechanisms for each, r²SCAN+rVV10 was off by 0.33 eV on average (15% of their mean size), and too high in 4. On the same structures the error was 0.34 eV (15%) in HSE06-D3(BJ), 0.43 eV (19%) in rev-vdW-DF2, 0.49 eV (21%) in RPBE. Of 8 differences over 0.3 eV between those cases, r²SCAN+rVV10 had the right sign in 8, and was off by 0.63 eV (39%) on average. Most of the references rest on desorption peaks with an assumed prefactor, and are uncertain by about 15%. The largest misses, on diamond, are each for one mechanism. RPBE has no dispersion term, so can put a state that dispersion binds, as it does a large adsorbed molecule, far too high. The methods' agreement is therefore also counted without it. A value “on a cluster” is a hybrid's on the slab, corrected to the named method on a cluster that is cut from it, and so isn't independent of that hybrid's."}], "members": [{"member": "at facing atoms of two dimer rows (Ge–I and Ge–H)", "r²SCAN+rVV10": 2.71, "HSE06-D3(BJ)": 2.85, "rev-vdW-DF2": 2.5, "RPBE": 2.13}, {"member": "at neighbouring atoms of two dimers in one row (Ge–I and Ge–H)", "r²SCAN+rVV10": 2.68, "HSE06-D3(BJ)": 2.78, "rev-vdW-DF2": 2.22, "RPBE": 1.89, "ωB97M-V on a cluster": 2.81}, {"member": "at the two atoms of one dimer (Ge–I and Ge–H)", "r²SCAN+rVV10": 2.43, "HSE06-D3(BJ)": 2.51, "rev-vdW-DF2": 2.02, "RPBE": 1.67, "ωB97M-V on a cluster": 2.51}], "agreement": {"margin": 0.03, "all methods but RPBE and ωB97M-V on a cluster": {"on_each_member's_sign": {"agree": 3, "disagree": 0}, "on_each_pair's_order": {"agree": 2, "disagree": 0, "too_close_to_tell": 1}}, "all methods": {"on_each_member's_sign": {"agree": 3, "disagree": 0}, "on_each_pair's_order": {"agree": 2, "disagree": 0, "too_close_to_tell": 1}}, "HSE06-D3(BJ) against r²SCAN+rVV10": {"on_each_member's_sign": {"agree": 3, "disagree": 0}, "on_each_pair's_order": {"agree": 2, "disagree": 0, "too_close_to_tell": 1}, "mean_difference": 0.107, "mean_absolute_difference_as_percent_of_the_mean_size": 4.1, "mean_absolute_difference_in_changes_between_members_as_percent_of_their_mean_size": 21.4}, "rev-vdW-DF2 against r²SCAN+rVV10": {"on_each_member's_sign": {"agree": 3, "disagree": 0}, "on_each_pair's_order": {"agree": 2, "disagree": 0, "too_close_to_tell": 1}, "mean_difference": -0.36, "mean_absolute_difference_as_percent_of_the_mean_size": 13.8, "mean_absolute_difference_in_changes_between_members_as_percent_of_their_mean_size": 89.3}, "RPBE against r²SCAN+rVV10": {"on_each_member's_sign": {"agree": 3, "disagree": 0}, "on_each_pair's_order": {"agree": 2, "disagree": 0, "too_close_to_tell": 1}, "mean_difference": -0.71, "mean_absolute_difference_as_percent_of_the_mean_size": 27.2, "mean_absolute_difference_in_changes_between_members_as_percent_of_their_mean_size": 75.0}, "ωB97M-V on a cluster against r²SCAN+rVV10": {"on_each_member's_sign": {"agree": 2, "disagree": 0}, "on_each_pair's_order": {"agree": 1, "disagree": 0}, "mean_difference": 0.105, "mean_absolute_difference_as_percent_of_the_mean_size": 4.1, "mean_absolute_difference_in_changes_between_members_as_percent_of_their_mean_size": 20.0}}}]}